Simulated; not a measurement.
{"formula": "C5H5ClN2", "space_group": "P2_1/c", "property": "orbital make-up of the electronic states", "method": {"name": "r²SCAN+rVV10, with Löwdin's projections of the states", "program": "our DFT code", "known_error": "In our tests on 61 crystals, our DFT code and VASP agreed within 0.05 eV on a centre and 1 point on a share nine times in ten, but another choice of orbitals often changes a share by 10 to 60% of itself, and typically moves a centre by 0.1 eV, or by 0.3 for an early metal's d and 0.7 for a metal's p."}, "notes": ["Our DFT code projects the states on free atoms' orbitals, made orthogonal by Löwdin's method, and our own script averages over energy, so counts and shares are approximate.", "A shell's centre is the mean energy of the middle 80% of its filled states, over all its element's atoms, and its marks are the means around their 10% and 90% points. Its count includes its share of the bonds, so a formally empty shell has one too.", "Energies are from the valence-band top, and states are counted down to −12 eV. A shell may have gaps between its marks, so its centre is a mean and needn't be a level. Weight in a distant band can pull a mark far out, and the centre too.", "The shares of the highest filled and the lowest empty state are means over any states that are degenerate with them. Those within 0.3 eV can differ, since a flatter band nearby can outweigh that state.", "The rest of the states lies in shells that aren't named, such as most elements' outer s, or in no orbital, as between the atoms.", "The remaining notes are on the crystal's structure and ground state.", "In a crystal of molecules, the gap in r²SCAN+rVV10 was typically 35 to 45% narrower than by G₀W₀ in our tests."], "caution": "Some of these results are doubtful; see the notes after them.", "structure": {"cell": {"a": 6.52, "b": 7.435, "c": 11.988, "beta": 107.66}, "sites": [["C", "4e", 0.0185, 0.1279, 0.2549], ["C", "4e", 0.065, 0.6406, 0.366], ["C", "4e", 0.057, 0.2207, 0.0713], ["C", "4e", 0.2629, 0.2116, 0.6294], ["C", "4e", 0.3272, 0.2309, 0.7521], ["H", "4e", -0.0029, 0.2315, 0.9767], ["H", "4e", 0.0703, 0.5656, 0.1923], ["H", "4e", 0.2235, 0.5872, 0.4105], ["H", "4e", 0.3454, 0.1512, 0.4829], ["H", "4e", 0.5425, 0.1078, 0.6145], ["N", "4e", 0.2135, 0.1925, 0.3124], ["N", "4e", 0.386, 0.1297, 0.5711], ["Cl", "4e", 0.4207, 0.6478, 0.6681]], "relaxed_in": "r²SCAN+rVV10", "starting_structure": "a measured one from the Crystallography Open Database"}, "values": {"filled_shells": {"C 2p": {"electrons_per_atom": 2.7, "centre_eV": -5.6, "lower_mark_eV": -10.3, "upper_mark_eV": -1.3}, "H 1s": {"electrons_per_atom": 0.6, "centre_eV": -6.83, "lower_mark_eV": -10.4, "upper_mark_eV": -4.1}, "N 2p": {"electrons_per_atom": 3.8, "centre_eV": -5.08, "lower_mark_eV": -9.8, "upper_mark_eV": -1.0}, "Cl 3p": {"electrons_per_atom": 5.1, "centre_eV": -3.79, "lower_mark_eV": -7.1, "upper_mark_eV": -2.2}}, "shares_within_0.3_eV_of_the_valence_band_top_percent": {"C 2p": 54, "N 2p": 37, "Cl 3p": 7, "the rest": 2}, "shares_within_0.3_eV_of_the_conduction_band_bottom_percent": {"C 2p": 65, "N 2p": 24, "Cl 3p": 2, "H 1s": 1, "the rest": 7}, "shares_of_the_highest_filled_state_percent": {"C 2p": 53, "N 2p": 35, "Cl 3p": 10, "the rest": 2}, "shares_of_the_lowest_empty_state_percent": {"C 2p": 66, "N 2p": 22, "Cl 3p": 2, "H 1s": 1, "the rest": 8}}, "ground_state": {"method": "r²SCAN+rVV10", "program": "our DFT code", "energy_above_hull_meV_per_atom": 284, "magnetic_order": "none"}, "notes_on_the_results": {"notes": ["What a shell has below the lowest energy that is counted, as in the 2s bands of N, O and F, is left out, so its count can be short. That limit may run through a band here, so the marks and centres of C 2p and H 1s may depend on it.", "The remaining notes are on the crystal's structure and ground state.", "Its volume ends 8% smaller and its cell's b ends 7% shorter than in the measured structure from which it began. The calculation leaves out thermal and zero-point expansion.", "Another structure of this formula, a measured one (COD 2230214) in space group P2_1/c too, made of separate C₅H₅N₂Cl molecules whose atoms are bonded differently, lies 8 meV per atom below the crystal."]}, "run_times": {"this_property": ["Our DFT code, r²SCAN+rVV10 single point with density of states (52 atoms, 48 k-points, 360-point k-mesh for the density of states): 46 s on 16 vCPUs (AMD EPYC)."]}}